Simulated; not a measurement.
{"series": "dissociative adsorption, as the face changes (reaction: PH₃(g) → PH₂* + H*; crystal: Ge; cover of the other sites: H)", "what_changes": "the face", "about": "These values are gathered from the members' own records, and the series may have further members that aren't given here. A pair of members is compared in the methods that have both. The methods disagree on it if two put it in opposite orders, each by more than any stated margin, and it's otherwise too close to tell if one is within that margin. Signs are counted likewise. A percentage is null where the mean size is within the margin. Agreement between methods doesn't show that they're right.", "quantities": [{"quantity": "the barrier from the lowest earlier minimum on the surface to the saddle, in eV", "methods_and_checks": ["Plane-wave PAW DFT on slabs in the DFT code, with no zero-point terms. A learned potential proposed the structures, r²SCAN+rVV10 converged them, and any other method is a single point on those. This sort of step missed our check against measurements. Against 3 measured activation energies of hydrides' and HCl's sticking on Si(001) and Ge(001), with zero-point terms added and the lowest of our mechanisms for each, r²SCAN+rVV10 was off by 0.33 eV on average (98% of their mean size), and too low in each. On the same structures the error was 0.26 eV (77%) in HSE06-D3(BJ), 0.21 eV (62%) in rev-vdW-DF2, 0.19 eV (57%) in RPBE. An apparent activation energy of sticking is only a rough measure of the saddle's energy from the gas. RPBE has no dispersion term, so can put a state that dispersion binds, as it does a large adsorbed molecule, far too high. The methods' agreement is therefore also counted without it. A value “on a cluster” is a hybrid's on the slab, corrected to the named method on a cluster that is cut from it, and so isn't independent of that hybrid's."], "members": [{"member": "(001)-2×1, at the two atoms of one dimer (bare Ge and bare Ge)", "r²SCAN+rVV10": 0.76, "HSE06-D3(BJ)": 0.86, "rev-vdW-DF2": 0.83, "RPBE": 0.82, "ωB97M-V on a cluster": 1.12}, {"member": "(110), at two bonded surface atoms (bare Ge and bare Ge)", "r²SCAN+rVV10": 0.81, "CCSD(T) on a cluster": 1.04, "HSE06-D3(BJ)": 0.93, "rev-vdW-DF2": 0.88, "RPBE": 0.85, "ωB97M-V on a cluster": 1.17}], "agreement": {"margin": 0.03, "all methods but RPBE and ωB97M-V on a cluster and CCSD(T) on a cluster": {"on_each_member's_sign": {"agree": 2, "disagree": 0}, "on_each_pair's_order": {"agree": 1, "disagree": 0}}, "all methods": {"on_each_member's_sign": {"agree": 2, "disagree": 0}, "on_each_pair's_order": {"agree": 0, "disagree": 0, "too_close_to_tell": 1}}, "HSE06-D3(BJ) against r²SCAN+rVV10": {"on_each_member's_sign": {"agree": 2, "disagree": 0}, "on_each_pair's_order": {"agree": 1, "disagree": 0}, "mean_difference": 0.11, "mean_absolute_difference_as_percent_of_the_mean_size": 14.0, "mean_absolute_difference_in_changes_between_members_as_percent_of_their_mean_size": 40.0}, "rev-vdW-DF2 against r²SCAN+rVV10": {"on_each_member's_sign": {"agree": 2, "disagree": 0}, "on_each_pair's_order": {"agree": 1, "disagree": 0}, "mean_difference": 0.07, "mean_absolute_difference_as_percent_of_the_mean_size": 8.9, "mean_absolute_difference_in_changes_between_members_as_percent_of_their_mean_size": 0.0}, "RPBE against r²SCAN+rVV10": {"on_each_member's_sign": {"agree": 2, "disagree": 0}, "on_each_pair's_order": {"agree": 0, "disagree": 0, "too_close_to_tell": 1}, "mean_difference": 0.05, "mean_absolute_difference_as_percent_of_the_mean_size": 6.4, "mean_absolute_difference_in_changes_between_members_as_percent_of_their_mean_size": 40.0}, "ωB97M-V on a cluster against r²SCAN+rVV10": {"on_each_member's_sign": {"agree": 2, "disagree": 0}, "on_each_pair's_order": {"agree": 1, "disagree": 0}, "mean_difference": 0.36, "mean_absolute_difference_as_percent_of_the_mean_size": 45.9, "mean_absolute_difference_in_changes_between_members_as_percent_of_their_mean_size": 0.0}}}, {"quantity": "the largest rise on the whole way from the reactants to the products, any desorption included, in eV", "methods_and_checks": ["Plane-wave PAW DFT on slabs in the DFT code, with no zero-point terms. A learned potential proposed the structures, r²SCAN+rVV10 converged them, and any other method is a single point on those. This sort of step missed our check against measurements. Against 3 measured activation energies of hydrides' and HCl's sticking on Si(001) and Ge(001), with zero-point terms added and the lowest of our mechanisms for each, r²SCAN+rVV10 was off by 0.33 eV on average (98% of their mean size), and too low in each. On the same structures the error was 0.26 eV (77%) in HSE06-D3(BJ), 0.21 eV (62%) in rev-vdW-DF2, 0.19 eV (57%) in RPBE. An apparent activation energy of sticking is only a rough measure of the saddle's energy from the gas. RPBE has no dispersion term, so can put a state that dispersion binds, as it does a large adsorbed molecule, far too high. The methods' agreement is therefore also counted without it. A value “on a cluster” is a hybrid's on the slab, corrected to the named method on a cluster that is cut from it, and so isn't independent of that hybrid's."], "members": [{"member": "(001)-2×1, at the two atoms of one dimer (bare Ge and bare Ge)", "r²SCAN+rVV10": 0.76, "HSE06-D3(BJ)": 0.86, "rev-vdW-DF2": 0.83, "RPBE": 0.82, "ωB97M-V on a cluster": 1.12}, {"member": "(110), at two bonded surface atoms (bare Ge and bare Ge)", "r²SCAN+rVV10": 0.81, "CCSD(T) on a cluster": 1.04, "HSE06-D3(BJ)": 0.93, "rev-vdW-DF2": 0.88, "RPBE": 0.85, "ωB97M-V on a cluster": 1.17}], "agreement": {"margin": 0.03, "all methods but RPBE and ωB97M-V on a cluster and CCSD(T) on a cluster": {"on_each_member's_sign": {"agree": 2, "disagree": 0}, "on_each_pair's_order": {"agree": 1, "disagree": 0}}, "all methods": {"on_each_member's_sign": {"agree": 2, "disagree": 0}, "on_each_pair's_order": {"agree": 0, "disagree": 0, "too_close_to_tell": 1}}, "HSE06-D3(BJ) against r²SCAN+rVV10": {"on_each_member's_sign": {"agree": 2, "disagree": 0}, "on_each_pair's_order": {"agree": 1, "disagree": 0}, "mean_difference": 0.11, "mean_absolute_difference_as_percent_of_the_mean_size": 14.0, "mean_absolute_difference_in_changes_between_members_as_percent_of_their_mean_size": 40.0}, "rev-vdW-DF2 against r²SCAN+rVV10": {"on_each_member's_sign": {"agree": 2, "disagree": 0}, "on_each_pair's_order": {"agree": 1, "disagree": 0}, "mean_difference": 0.07, "mean_absolute_difference_as_percent_of_the_mean_size": 8.9, "mean_absolute_difference_in_changes_between_members_as_percent_of_their_mean_size": 0.0}, "RPBE against r²SCAN+rVV10": {"on_each_member's_sign": {"agree": 2, "disagree": 0}, "on_each_pair's_order": {"agree": 0, "disagree": 0, "too_close_to_tell": 1}, "mean_difference": 0.05, "mean_absolute_difference_as_percent_of_the_mean_size": 6.4, "mean_absolute_difference_in_changes_between_members_as_percent_of_their_mean_size": 40.0}, "ωB97M-V on a cluster against r²SCAN+rVV10": {"on_each_member's_sign": {"agree": 2, "disagree": 0}, "on_each_pair's_order": {"agree": 1, "disagree": 0}, "mean_difference": 0.36, "mean_absolute_difference_as_percent_of_the_mean_size": 45.9, "mean_absolute_difference_in_changes_between_members_as_percent_of_their_mean_size": 0.0}}}, {"quantity": "the saddle's energy from the gas, in eV", "methods_and_checks": ["Plane-wave PAW DFT on slabs in the DFT code, with no zero-point terms. A learned potential proposed the structures, r²SCAN+rVV10 converged them, and any other method is a single point on those. This sort of step missed our check against measurements. Against 3 measured activation energies of hydrides' and HCl's sticking on Si(001) and Ge(001), with zero-point terms added and the lowest of our mechanisms for each, r²SCAN+rVV10 was off by 0.33 eV on average (98% of their mean size), and too low in each. On the same structures the error was 0.26 eV (77%) in HSE06-D3(BJ), 0.21 eV (62%) in rev-vdW-DF2, 0.19 eV (57%) in RPBE. An apparent activation energy of sticking is only a rough measure of the saddle's energy from the gas. RPBE has no dispersion term, so can put a state that dispersion binds, as it does a large adsorbed molecule, far too high. The methods' agreement is therefore also counted without it. A value “on a cluster” is a hybrid's on the slab, corrected to the named method on a cluster that is cut from it, and so isn't independent of that hybrid's."], "members": [{"member": "(001)-2×1, at the two atoms of one dimer (bare Ge and bare Ge)", "r²SCAN+rVV10": -0.2, "HSE06-D3(BJ)": -0.21, "rev-vdW-DF2": 0.02, "RPBE": 0.4, "ωB97M-V on a cluster": 0.14}, {"member": "(110), at two bonded surface atoms (bare Ge and bare Ge)", "r²SCAN+rVV10": -0.06, "CCSD(T) on a cluster": 0.13, "HSE06-D3(BJ)": -0.08, "rev-vdW-DF2": 0.2, "RPBE": 0.67, "ωB97M-V on a cluster": 0.27}], "agreement": {"margin": 0.03, "all methods but RPBE and ωB97M-V on a cluster and CCSD(T) on a cluster": {"on_each_member's_sign": {"agree": 0, "disagree": 1, "too_close_to_tell": 1}, "on_each_pair's_order": {"agree": 1, "disagree": 0}}, "all methods": {"on_each_member's_sign": {"agree": 0, "disagree": 2}, "on_each_pair's_order": {"agree": 1, "disagree": 0}}, "HSE06-D3(BJ) against r²SCAN+rVV10": {"on_each_member's_sign": {"agree": 2, "disagree": 0}, "on_each_pair's_order": {"agree": 1, "disagree": 0}, "mean_difference": -0.015, "mean_absolute_difference_as_percent_of_the_mean_size": 11.5, "mean_absolute_difference_in_changes_between_members_as_percent_of_their_mean_size": 7.1}, "rev-vdW-DF2 against r²SCAN+rVV10": {"on_each_member's_sign": {"agree": 0, "disagree": 1, "too_close_to_tell": 1}, "on_each_pair's_order": {"agree": 1, "disagree": 0}, "mean_difference": 0.24, "mean_absolute_difference_as_percent_of_the_mean_size": 184.6, "mean_absolute_difference_in_changes_between_members_as_percent_of_their_mean_size": 28.6}, "RPBE against r²SCAN+rVV10": {"on_each_member's_sign": {"agree": 0, "disagree": 2}, "on_each_pair's_order": {"agree": 1, "disagree": 0}, "mean_difference": 0.665, "mean_absolute_difference_as_percent_of_the_mean_size": 511.5, "mean_absolute_difference_in_changes_between_members_as_percent_of_their_mean_size": 92.9}, "ωB97M-V on a cluster against r²SCAN+rVV10": {"on_each_member's_sign": {"agree": 0, "disagree": 2}, "on_each_pair's_order": {"agree": 1, "disagree": 0}, "mean_difference": 0.335, "mean_absolute_difference_as_percent_of_the_mean_size": 257.7, "mean_absolute_difference_in_changes_between_members_as_percent_of_their_mean_size": 7.1}}}, {"quantity": "the adsorption energy, in eV", "methods_and_checks": ["Plane-wave PAW DFT on slabs in the DFT code, with no zero-point terms. A learned potential proposed the structures, r²SCAN+rVV10 converged them, and any other method is a single point on those. This sort of step missed our check against measurements. Against 3 measured activation energies of hydrides' and HCl's sticking on Si(001) and Ge(001), with zero-point terms added and the lowest of our mechanisms for each, r²SCAN+rVV10 was off by 0.33 eV on average (98% of their mean size), and too low in each. On the same structures the error was 0.26 eV (77%) in HSE06-D3(BJ), 0.21 eV (62%) in rev-vdW-DF2, 0.19 eV (57%) in RPBE. An apparent activation energy of sticking is only a rough measure of the saddle's energy from the gas. RPBE has no dispersion term, so can put a state that dispersion binds, as it does a large adsorbed molecule, far too high. The methods' agreement is therefore also counted without it. A value “on a cluster” is a hybrid's on the slab, corrected to the named method on a cluster that is cut from it, and so isn't independent of that hybrid's."], "members": [{"member": "(001)-2×1, at the two atoms of one dimer (bare Ge and bare Ge)", "r²SCAN+rVV10": -0.96, "HSE06-D3(BJ)": -1.07, "rev-vdW-DF2": -0.81, "RPBE": -0.41, "ωB97M-V on a cluster": -0.98}, {"member": "(110), at two bonded surface atoms (bare Ge and bare Ge)", "r²SCAN+rVV10": -0.87, "CCSD(T) on a cluster": -0.9, "HSE06-D3(BJ)": -1.02, "rev-vdW-DF2": -0.68, "RPBE": -0.18, "ωB97M-V on a cluster": -0.9}], "agreement": {"margin": 0.03, "all methods but RPBE and ωB97M-V on a cluster and CCSD(T) on a cluster": {"on_each_member's_sign": {"agree": 2, "disagree": 0}, "on_each_pair's_order": {"agree": 1, "disagree": 0}}, "all methods": {"on_each_member's_sign": {"agree": 2, "disagree": 0}, "on_each_pair's_order": {"agree": 1, "disagree": 0}}, "HSE06-D3(BJ) against r²SCAN+rVV10": {"on_each_member's_sign": {"agree": 2, "disagree": 0}, "on_each_pair's_order": {"agree": 1, "disagree": 0}, "mean_difference": -0.13, "mean_absolute_difference_as_percent_of_the_mean_size": 14.2, "mean_absolute_difference_in_changes_between_members_as_percent_of_their_mean_size": 44.4}, "rev-vdW-DF2 against r²SCAN+rVV10": {"on_each_member's_sign": {"agree": 2, "disagree": 0}, "on_each_pair's_order": {"agree": 1, "disagree": 0}, "mean_difference": 0.17, "mean_absolute_difference_as_percent_of_the_mean_size": 18.6, "mean_absolute_difference_in_changes_between_members_as_percent_of_their_mean_size": 44.4}, "RPBE against r²SCAN+rVV10": {"on_each_member's_sign": {"agree": 2, "disagree": 0}, "on_each_pair's_order": {"agree": 1, "disagree": 0}, "mean_difference": 0.62, "mean_absolute_difference_as_percent_of_the_mean_size": 67.8, "mean_absolute_difference_in_changes_between_members_as_percent_of_their_mean_size": 155.6}, "ωB97M-V on a cluster against r²SCAN+rVV10": {"on_each_member's_sign": {"agree": 2, "disagree": 0}, "on_each_pair's_order": {"agree": 1, "disagree": 0}, "mean_difference": -0.025, "mean_absolute_difference_as_percent_of_the_mean_size": 2.7, "mean_absolute_difference_in_changes_between_members_as_percent_of_their_mean_size": 11.1}}}, {"quantity": "the reaction energy, in eV", "methods_and_checks": ["Plane-wave PAW DFT on slabs in the DFT code, with no zero-point terms. A learned potential proposed the structures, r²SCAN+rVV10 converged them, and any other method is a single point on those. This sort of step missed our check against measurements. Against 3 measured activation energies of hydrides' and HCl's sticking on Si(001) and Ge(001), with zero-point terms added and the lowest of our mechanisms for each, r²SCAN+rVV10 was off by 0.33 eV on average (98% of their mean size), and too low in each. On the same structures the error was 0.26 eV (77%) in HSE06-D3(BJ), 0.21 eV (62%) in rev-vdW-DF2, 0.19 eV (57%) in RPBE. An apparent activation energy of sticking is only a rough measure of the saddle's energy from the gas. RPBE has no dispersion term, so can put a state that dispersion binds, as it does a large adsorbed molecule, far too high. The methods' agreement is therefore also counted without it. A value “on a cluster” is a hybrid's on the slab, corrected to the named method on a cluster that is cut from it, and so isn't independent of that hybrid's."], "members": [{"member": "(001)-2×1, at the two atoms of one dimer (bare Ge and bare Ge)", "r²SCAN+rVV10": -1.73, "HSE06-D3(BJ)": -1.8, "rev-vdW-DF2": -1.35, "RPBE": -1.01, "ωB97M-V on a cluster": -1.79}, {"member": "(110), at two bonded surface atoms (bare Ge and bare Ge)", "r²SCAN+rVV10": -1.65, "CCSD(T) on a cluster": -1.74, "HSE06-D3(BJ)": -1.76, "rev-vdW-DF2": -1.23, "RPBE": -0.78, "ωB97M-V on a cluster": -1.73}], "agreement": {"margin": 0.03, "all methods but RPBE and ωB97M-V on a cluster and CCSD(T) on a cluster": {"on_each_member's_sign": {"agree": 2, "disagree": 0}, "on_each_pair's_order": {"agree": 1, "disagree": 0}}, "all methods": {"on_each_member's_sign": {"agree": 2, "disagree": 0}, "on_each_pair's_order": {"agree": 1, "disagree": 0}}, "HSE06-D3(BJ) against r²SCAN+rVV10": {"on_each_member's_sign": {"agree": 2, "disagree": 0}, "on_each_pair's_order": {"agree": 1, "disagree": 0}, "mean_difference": -0.09, "mean_absolute_difference_as_percent_of_the_mean_size": 5.3, "mean_absolute_difference_in_changes_between_members_as_percent_of_their_mean_size": 50.0}, "rev-vdW-DF2 against r²SCAN+rVV10": {"on_each_member's_sign": {"agree": 2, "disagree": 0}, "on_each_pair's_order": {"agree": 1, "disagree": 0}, "mean_difference": 0.4, "mean_absolute_difference_as_percent_of_the_mean_size": 23.7, "mean_absolute_difference_in_changes_between_members_as_percent_of_their_mean_size": 50.0}, "RPBE against r²SCAN+rVV10": {"on_each_member's_sign": {"agree": 2, "disagree": 0}, "on_each_pair's_order": {"agree": 1, "disagree": 0}, "mean_difference": 0.795, "mean_absolute_difference_as_percent_of_the_mean_size": 47.0, "mean_absolute_difference_in_changes_between_members_as_percent_of_their_mean_size": 187.5}, "ωB97M-V on a cluster against r²SCAN+rVV10": {"on_each_member's_sign": {"agree": 2, "disagree": 0}, "on_each_pair's_order": {"agree": 1, "disagree": 0}, "mean_difference": -0.07, "mean_absolute_difference_as_percent_of_the_mean_size": 4.1, "mean_absolute_difference_in_changes_between_members_as_percent_of_their_mean_size": 25.0}}}]}